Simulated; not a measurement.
{"film": "Mo", "face": "Mo(110)", "precursor": "Mo(CH2CHCH2)4", "co_reactants": ["N2O"], "about": "A calculated cycle of thermal atomic layer deposition (ALD), in growth on one face of the film itself, so it says nothing of nucleation on another material. Its values are calculated, and use a measurement only where they say so. The precursor and the process may never have been tried, and volatility wasn't calculated. * marks an adsorbed species, (g) a gas and (s) a solid. Formulas show which atoms are joined, and no multiple bonds.", "caveat": "In rev-vdW-DF2's tests of this slab with Cl, CO and an adatom, a finer k-mesh than the energies' moved an energy of adsorption by up to 0.03 eV (1.5%), a wider cell (where the site was the same) by 0.02 eV (0.8%), and more held layers by 0.02 eV (0.9%), where the percentages are of those energies' mean size.", "series": ["Thermal ALD on Mo(110) with N2O, in which the metal's precursor changes", "Thermal ALD on Mo(110) from Mo(CH2CHCH2)4, in which the co-reactant changes", "Thermal ALD from Mo(CH2CHCH2)4 and N2O, in which the film or its face changes"], "conditions": "Mo(CH2CHCH2)4 at 10 Pa for 2 s, then N2O at 100 Pa for 10 s, each followed by 5 s in vacuum.", "method": {"slab": "The slab was cut from the crystal at rev-vdW-DF2's lattice (a = 3.149 Å), and is 6.7 Å thick, with its lowest 50% of atoms held.", "dft": "Plane-wave PAW DFT in our DFT code. Each adsorbed fragment and each step was calculated alone on a slab about 11 to 14 Å wide. Learned potentials proposed poses and paths, and rev-vdW-DF2 gave the structures and the adsorbates' harmonic vibrations. r²SCAN+rVV10, optB88-vdW and RPBE are single points on those. optB88-vdW is close kin to rev-vdW-DF2, so their agreement shows little. RPBE has no dispersion, and can leave a molecule unbound on those structures, which acts as a false barrier to its landing, so its kinetics means little for bulky precursors.", "network": "The steps were listed by rule: the loss of each ligand, the scissions of small fragments, chosen transfers of H and of ligands, and the ways to volatile products. A step outside that list may be faster. A metal complex or silane that any of our cycles doses is taken only in the pose in which it lands, even where a step makes it on the face. Some have a form that is lower by 0.2 to about 2 eV, so such a step can be far too slow. A larger ligand breaks down only by the one or two routes that a rough search with the learned potential PET-MAD found easiest, and takes H in one order. That choice matters: for one Ru precursor, adding other cycles' carbon fragments cut the growth 7 to 600 times, and the precursor's own deposition thousands of times.", "rates": "Harmonic transition-state theory, on the adsorbates' own modes less a saddle's lowest, with those under 50 cm⁻¹ raised to that, and ideal gases with their full entropy. There's no tunnelling, and equivalent paths count once. Diffusion and a molecule's landing in its adsorbed state are assumed to have no barrier. An atom joins or leaves a solid, with no barrier, as a bare adatom. On a flat face a lone one usually lies well above the solid, so the last ligand may leave more easily at a real step or island. A metal atom can also do so with one of the face's O, as at a kink, and in a further run with one halogen. Either can give etching, which may or may not be real. Where DFT's layers of a compound film's own elements, or of Al or Zn, gather into islands, atoms also pass straight between those and the solids, which can speed etching as well as growth, though a step's values are a lone adatom's. Other atoms first have to leave theirs.", "simulation": "Our own mean-field rate equations, with 15 sites a nm² and nothing fitted to measurements, ran from the clean face for up to 100 cycles. Residues can go on building up for thousands, so even a growth that isn't marked as still changing may later fall, or stop. By-products never return, one with a metal, Si or B but no C or H leaves no faster than its vapour pressure in that functional allows (where it isn't also a reactant, and the calculated solids and 100 Pa of O2 can make it up; RPBE's is often many powers of ten above the others', and can give false etching), and the face keeps its structure. In a cycle, residues stay on top and block the face, and a solid that their chemical potentials favour is only noted. The precursor was also run by itself, on the steps that all its cycles on this face share, and once more with its metal's carbides, nitrides, oxides and phosphides free to grow and one atomic layer of the film within reach. Any carbon of its own can also become graphite, with no barrier, in a third such run, and in no other. In those three its own O, and its N except on a nitride, are crowded as its other fragments are. No other solid has a surface of its own, so the model can miss the growth of an oxide that ends a real window. The cycles ended sooner only where they repeated exactly, or were very slow to integrate. Any others are marked as still changing if their deposit varied by over 5% plus 0.005 atoms a nm² in the last 30, unless they swing. A swing's mean can depend on the time steps. Bare foreign adatoms that are under 1e-20 a site name no solid, unless the face also holds islands of them, or bare carbon chains.", "crowding": "A fragment's binding weakens as in DFT's layers of it, or of one with the same two or more atoms other than H, and steeply beyond the densest, which a small cell can make too sharp for a large ligand. Any other, and NH3, is raised by the layer's spreading pressure times its van der Waals footprint, and if it's volatile by at most its binding. Any attraction in DFT's layers is left out, unless single atoms gather into islands. A gas with a calculated vapour pressure counts as volatile above 1e-4 Pa, a sharp switch that can itself start or stop the growth. Only this cycle's own layers lend their curves, so another cycle on this face may crowd the same fragment differently. A molecule that may lie on top of the layer takes almost no room, so one that evaporates slowly can pile up past a layer. A metal complex's saddle is raised as its reactants are, and any other by the mean of its two sides. There are no hydrogen bonds between unlike species, so NH3 and H2O are hindered too much. In 5678 of our rev-vdW-DF2 calculations of a fragment or a saddle in a layer of another, made after this rule was chosen, the mean rise was 0.52 eV, and 0.80 eV by this rule, whose mean error was 0.50 eV (77% of the rises' mean size). 40% of those layers were of O, CO, Cl or F, and 75% on pure metals. A full layer can jam, since a step's products need their whole size in it, which can give a false lack of growth. Growth can be very sensitive to those sizes: making one residue 7% smaller cut one cycle's a hundredfold, and giving fragments that differ only in H their own sizes, in place of one, moved some onsets by over 200 K, in several functionals alike. The model also assumes that H crowds only H, that bare metal atoms crowd only each other, that a co-reactant's own O, N, halogen, Si, B, Al or Zn species crowd only each other (but for O beside a halide or oxide precursor), and that all the rest crowd each other. In DFT's layers those groups do crowd each other. The assumption stands in for a real layer's defects and for reactions on top of it, so the groups' amounts can add up to more than a real face holds. One further run has a single group. Where a layer was calculated in two cells, and its lone fragment binds more strongly in the wider one than in the narrower, that gain is left out, as is any smaller repulsion."}, "checks_against_measurements": ["This model missed our pass mark against published processes (70% of each outcome right, and temperatures within 50 K, better than guessing their median and 75% in order). So did an earlier version, whose cases guided its changes. It ran at its own doses, on flat faces, and is fitted to no case, but wasn't built blind to any. Growth counted, self-limited or not, at any temperature that the paper tried, unless one foreign solid stayed favoured. The figures are rev-vdW-DF2's. Its new cases are too few for a pass. Of 6 processes that grew the metal, it grew it in 3, but all of those are just old cases with one more dose. In 6 that grew an oxide or a nitride, it grew no metal, but nothing else either. For 7 precursors, its temperatures of decomposition were a mean 219 K from the published ones (42% of the absolute temperature; +162 K with its sign), or 120 K (23%; +40 K) if their carbon can become graphite, against 85 K for guessing their median. Many of the published ones are only upper bounds, and one is disputed. On the old cases, which are no test of the changes, it grew the metal in 19 of the 24 that did (RPBE in 4, and rev-vdW-DF2 in 2 if every adsorbate crowds every other), and wrongly in 3 of the 11 that didn't. It was off by 78 K (16%; +58 K) in 18 lowest reported temperatures of growth, against 47 K for guessing, and by 267 K (50%; +255 K) in 8 of decomposition, or 126 K (24%; +37 K) with graphite, against 86 K. Temperatures outside 50 to 650 °C count as those ends, and without graphite 9 of the 15 precursors didn't decompose below 650 °C. Most of the processes that grew the metal burn the ligands of Ru, Rh or Ir, and none confirms the model's growth from a chloride, or of a silicide or an aluminide.", "Against the tabulated enthalpies of 26 whole reactions of 12 precursors (halides, carbonyls and RuO₄), for each molecule of precursor, the mean absolute error was 1.57 eV (47% of the mean size) in rev-vdW-DF2, 1.59 (47%) in r²SCAN+rVV10, 1.94 (57%) in optB88-vdW and 1.76 (52%) in RPBE. Every one was too far uphill in every method, so the methods' spread doesn't show this error. VASP repeated three of them in all but RPBE, and was a further 0.05 to 0.36 eV uphill (2% to 13% of the error). In rev-vdW-DF2, 93 differences between them of over 0.3 eV (5.1 on average) were 15% off, and 95% had the right sign. So rev-vdW-DF2 missed our pass mark (0.5 eV and 15%). For 3 that burn two precursors' ligands, the mean absolute error was 5.53 eV (8.9% of the mean size) in rev-vdW-DF2, 4.46 (7.1%) in r²SCAN+rVV10, 5.67 (9.1%) in optB88-vdW and 4.88 (7.8%) in RPBE. So rev-vdW-DF2 missed our pass mark (the same).", "Against 15 barriers of small molecules on Ru, Rh, Ir and NiAl, derived from measurements (three are those of functionals that match molecular beams, one of them RPBE), the mean absolute error was 0.41 eV (46% of the mean size) in rev-vdW-DF2, 0.50 (55%) in r²SCAN+rVV10, 0.35 (39%) in optB88-vdW and 0.16 (18%) in RPBE. On average rev-vdW-DF2 put the 7 from the gas 0.56 eV (77%) too low, the 5 splittings on the surface 0.29 eV (31%) too low and the 3 recombinations 0.28 eV (22%) too high. In rev-vdW-DF2, 29 differences between them of over 0.2 eV (0.87 on average) were 58% off, and 86% had the right sign. So rev-vdW-DF2 missed our pass mark (0.2 eV and 25%, with differences under 50% off and 85% right in sign). RPBE met it. Trends between faces are barely tested. No measured case had a halogen, a precursor or a large ligand, or was on Mo or a silicide.", "Against 9 binding energies of H, O and small molecules on Ru, Rh and Ir, derived from measurements, the mean absolute error was 0.33 eV (29% of the mean size) in rev-vdW-DF2, 0.49 (43%) in r²SCAN+rVV10, 0.33 (29%) in optB88-vdW and 0.29 (25%) in RPBE. In rev-vdW-DF2, all of them were too strong. RPBE's error is mostly that of NH₃ and two alkanes, which it binds too weakly or not at all. In rev-vdW-DF2, 7 differences between them of over 0.2 eV (0.61 on average) were 25% off, and 100% had the right sign. So rev-vdW-DF2 missed our pass mark (0.2 eV and 25%, with differences under 50% off and 85% right in sign). Trends between faces are barely tested. No measured case had a halogen, a precursor or a large ligand, or was on Mo or a compound."], "this_network": {"fragments": 65, "steps": {"with a saddle": 112, "with no saddle on their lowest proposed path": 2, "with an estimated top": 9, "dropped, since a fragment of theirs falls apart by itself": 1, "left out for want of a value": 2}, "layers": 17, "left_out": ["Mo(CH2CHCH2)2* + H* → Mo(CH2CHCH2)* + CH3CHCH2*", "Mo(CH2CHCH2)2* + O* → Mo(CH2CHCH2)(CH2CHCH)* + OH*"]}, "how_steps_are_given": "Each functional's list is the reaction energy and the barrier (electronic, in eV), and log10 of the rate constant per second at 200, 300 and 400 °C. All are for the bare face, and count from reactants that lie apart, so crowding changes them. A rate is the constant times each reactant's coverage, and a landing's is for one site at its dose's pressure. The bonds and the prefactor are rev-vdW-DF2's, and the prefactor goes with the electronic barrier at 300 °C. The lists of fastest steps rank only scissions, chosen transfers and desorption, and not additions or most other reverse steps, which may be faster.", "cycle": {"simulation": "rev-vdW-DF2's at 400 °C", "outcome": "self-limited growth", "its last cycle's balance for each Mo atom, to two figures, without traces but with side reactions, which an endless supply of gas can make huge": "Mo(CH2CHCH2)4(g) + 1.3e+07 N2O(g) → Mo(s) + 12 CO2(g) + 0.18 CO(g) + 10 H2(g) + 1.3e+07 N2(g) + 6.6e+06 O2(g)", "route": "One closed route along that cycle's net flows, for one unit of Mo. Others run beside it, so its net reaction needn't be the balance.", "net": {"reaction": "Mo(CH2CHCH2)4(g) + 24 N2O(g) → Mo(s) + 12 CO2(g) + 10 H2(g) + 24 N2(g)", "electronic energy, and free energy at 200, 300 and 400 °C with each gas at 1 bar, in eV": {"rev-vdW-DF2": [-54.48, -71.35, -74.27, -77.25], "r²SCAN+rVV10": [-56.48, -73.35, -76.27, -79.26], "optB88-vdW": [-56.71, -73.57, -76.5, -79.48], "RPBE": [-57.41, -74.28, -77.2, -80.19]}, "agreement": "The functionals agree on the sign at 300 °C, where they differ by up to 2.93 eV, or 4% of its mean size.", "by_other_methods": {"about": "Enthalpy at 298 K, partly from measurement. The gases and the solid's free atoms are in each method, in Gaussians, with rev-vdW-DF2's vibrations. The atoms condense by their elements' measured enthalpies of sublimation (CRC Handbook, 2000), and a compound forms from its elements in rev-vdW-DF2. It has no spin–orbit coupling, whose lowering of a heavy atom would put deposition further downhill. No rate or simulation uses it. Against the tabulated enthalpies of 12 reductions of gaseous halides and oxides by H₂, the mean absolute error was 0.46 eV (20% of the mean size) in ωB97M-V, 0.55 (23%) in ωB97M(2) and 0.35 (15%) in CCSD(T). So ωB97M-V missed our pass mark (0.5 eV and 15%). On the 26 reactions by which the slabs' methods were checked, the mean absolute error was 0.72 eV (21% of the mean size) in ωB97M-V, 0.85 (25%) in ωB97M(2) and 0.32 (9.4%) in CCSD(T). On the 3 that burn ligands, the mean absolute error was 1.68 eV (2.7% of the mean size) in ωB97M-V, 1.68 (2.7%) in ωB97M(2) and 0.32 (2.1%) in CCSD(T) (on the 1 that gave a value). No scored case had Rh or Ir.", "enthalpy_at_25_°C_eV": {"CCSD(T)": -73.44, "ωB97M-V": -73.64, "ωB97M(2)": -72.31}}}, "doses": [{"dose": "Mo(CH2CHCH2)4", "sum": "Mo(CH2CHCH2)4(g) → Mo(s) + 10 H2(g) + 6 C2*", "steps": [{"step": "Mo(CH2CHCH2)4(g) → Mo(CH2CHCH2)4*", "rev-vdW-DF2": [-2.42, 0.0, 3.7, 3.7, 3.6], "r²SCAN+rVV10": [-2.95, 0.0, 3.7, 3.7, 3.6], "optB88-vdW": [-2.16, 0.0, 3.7, 3.7, 3.6], "RPBE": [-0.26, 0.0, 3.7, 3.7, 3.6]}, {"step": "Mo(CH2CHCH2)4* → Mo(CH2CHCH2)3(CH2CHCH)* + H*", "rev-vdW-DF2": [-4.42, 0.53, 7.9, 8.7, 9.4], "r²SCAN+rVV10": [-4.67, 0.66, 6.5, 7.6, 8.4], "optB88-vdW": [-4.1, 0.61, 7.1, 8.1, 8.8], "RPBE": [-3.17, 0.92, 3.7, 5.3, 6.4], "bonds_at_the_saddle": "C–H 1.31 Å", "log10_prefactor": 13.4}, {"step": "Mo(CH2CHCH2)3(CH2CHCH)* → Mo(CH2CHCH2)3* + CH2CHCH*", "note": "Its top isn't a converged saddle, but is held where a learned potential's was.", "rev-vdW-DF2": [-0.34, 1.57, -2.0, 0.9, 3.0], "r²SCAN+rVV10": [-0.36, 1.68, -3.2, 0.0, 2.2], "optB88-vdW": [-0.35, 1.44, -0.6, 2.1, 4.0], "RPBE": [-0.66, 1.12, 2.8, 4.9, 6.4], "log10_prefactor": 14.7}, {"step": "Mo(CH2CHCH2)3* → Mo(CH2CHCH2)2* + CH2CHCH2*", "rev-vdW-DF2": [-1.26, 0.07, 12.2, 12.3, 12.4], "r²SCAN+rVV10": [-1.43, 0.07, 12.2, 12.3, 12.4], "optB88-vdW": [-1.13, 0.08, 12.1, 12.2, 12.3], "RPBE": [-1.07, 0.09, 12.0, 12.1, 12.2], "bonds_at_the_saddle": "Mo–C 2.65 Å", "log10_prefactor": 12.9}, {"step": "Mo(CH2CHCH2)2* → Mo(CH2CHCH2)(CH2CHCH)* + H*", "rev-vdW-DF2": [-0.03, 0.62, 7.9, 8.9, 9.6], "r²SCAN+rVV10": [-0.04, 0.68, 7.3, 8.4, 9.1], "optB88-vdW": [-0.09, 0.65, 7.6, 8.7, 9.4], "RPBE": [-0.26, 0.66, 7.5, 8.6, 9.3], "bonds_at_the_saddle": "C–H 1.68 Å", "log10_prefactor": 14.3}, {"step": "Mo(CH2CHCH2)(CH2CHCH)* → Mo(CH2CHCH2)* + CH2CHCH*", "rev-vdW-DF2": [-0.05, 0.9, 3.7, 5.3, 6.4], "r²SCAN+rVV10": [-0.03, 0.95, 3.2, 4.9, 6.1], "optB88-vdW": [-0.02, 0.9, 3.7, 5.3, 6.4], "RPBE": [0.09, 1.02, 2.5, 4.3, 5.6], "bonds_at_the_saddle": "Mo–C 3.18 Å", "log10_prefactor": 13.2}, {"step": "CH2CHCH2* → CH2CHCH* + H*", "times": "2", "rev-vdW-DF2": [-0.37, 0.53, 9.2, 10.0, 10.6], "r²SCAN+rVV10": [-0.41, 0.58, 8.7, 9.6, 10.3], "optB88-vdW": [-0.37, 0.54, 9.1, 9.9, 10.5], "RPBE": [-0.35, 0.57, 8.9, 9.7, 10.4], "bonds_at_the_saddle": "C–H 1.76 Å", "log10_prefactor": 14.7}, {"step": "CH2CHCH* → CHCHCH* + H*", "times": "4", "rev-vdW-DF2": [-0.43, 0.39, 10.3, 10.8, 11.2], "r²SCAN+rVV10": [-0.51, 0.4, 10.2, 10.7, 11.1], "optB88-vdW": [-0.37, 0.41, 10.0, 10.6, 11.0], "RPBE": [-0.35, 0.4, 10.1, 10.7, 11.1], "bonds_at_the_saddle": "C–H 1.53 Å", "log10_prefactor": 14.2}, {"step": "CHCHCH* → C2H2* + CH*", "times": "4", "rev-vdW-DF2": [-1.16, 0.17, 11.2, 11.5, 11.7], "r²SCAN+rVV10": [-1.32, 0.15, 11.5, 11.8, 11.9], "optB88-vdW": [-1.18, 0.18, 11.1, 11.5, 11.7], "RPBE": [-1.22, 0.16, 11.4, 11.6, 11.9], "bonds_at_the_saddle": "C–C 1.84 Å", "log10_prefactor": 13.1}, {"step": "C2H2* → CHC* + H*", "times": "4", "rev-vdW-DF2": [-0.03, 1.07, 3.5, 5.3, 6.5], "r²SCAN+rVV10": [-0.08, 1.12, 3.0, 4.8, 6.1], "optB88-vdW": [-0.01, 1.1, 3.2, 5.0, 6.3], "RPBE": [0.01, 1.12, 3.0, 4.9, 6.2], "bonds_at_the_saddle": "C–H 1.69 Å", "log10_prefactor": 14.7}, {"step": "CHC* → C2* + H*", "times": "4", "rev-vdW-DF2": [-0.15, 1.0, 3.8, 5.5, 6.6], "r²SCAN+rVV10": [-0.21, 1.02, 3.6, 5.3, 6.5], "optB88-vdW": [-0.14, 1.05, 3.3, 5.1, 6.3], "RPBE": [-0.1, 1.05, 3.3, 5.0, 6.3], "bonds_at_the_saddle": "C–H 1.39 Å", "log10_prefactor": 14.3}, {"step": "CH* → C* + H*", "times": "4", "rev-vdW-DF2": [-0.01, 1.11, 2.3, 4.2, 5.5], "r²SCAN+rVV10": [-0.03, 1.18, 1.5, 3.5, 4.9], "optB88-vdW": [0.04, 1.17, 1.6, 3.6, 5.0], "RPBE": [0.16, 1.24, 0.9, 3.0, 4.5], "bonds_at_the_saddle": "C–H 1.53 Å", "log10_prefactor": 13.9}, {"step": "2 C* → C2*", "times": "2", "rev-vdW-DF2": [-0.13, 1.65, -4.3, -1.3, 0.9], "r²SCAN+rVV10": [-0.1, 1.72, -5.0, -1.9, 0.4], "optB88-vdW": [-0.21, 1.57, -3.5, -0.6, 1.4], "RPBE": [-0.35, 1.39, -1.5, 1.1, 2.8], "bonds_at_the_saddle": "C–C 2.06 Å", "log10_prefactor": 13.2}, {"step": "2 H* → H2*, with no saddle by assumption", "times": "10", "note": "Many starts of H2* fell apart as they relaxed on the learned potential PET-MAD, so the simulation lets it split and rejoin with no saddle, beside any path that has one. DFT didn't test that.", "reaction_energy_eV": {"rev-vdW-DF2": 1.01, "r²SCAN+rVV10": 1.13, "optB88-vdW": 0.99, "RPBE": 0.95}}, {"step": "H2* → H2(g)", "times": "10", "rev-vdW-DF2": [0.4, 0.4, 10.5, 11.1, 11.6], "r²SCAN+rVV10": [0.49, 0.49, 9.5, 10.3, 10.9], "optB88-vdW": [0.35, 0.35, 11.0, 11.6, 11.9], "RPBE": [0.21, 0.21, 12.6, 12.8, 13.0], "log10_prefactor": 14.7}, {"step": "MoO(CH2CHCH2)* → MoO* + CH2CHCH2*", "note": "Its lowest proposed path had no saddle. Any further barrier is the height of a pose on that path over the lowest one.", "rev-vdW-DF2": [0.42, 1.17, -0.1, 2.1, 3.6], "r²SCAN+rVV10": [0.42, 1.26, -1.0, 1.3, 3.0], "optB88-vdW": [0.45, 1.18, -0.2, 2.0, 3.5], "RPBE": [0.53, 1.29, -1.3, 1.1, 2.8], "log10_prefactor": 12.4}, {"step": "MoO* → Mo(s) + O*, as at a kink, with no saddle by assumption", "reaction_energy_eV": {"rev-vdW-DF2": -1.58, "r²SCAN+rVV10": -1.63, "optB88-vdW": -1.51, "RPBE": -1.52}}, {"step": "Mo(CH2CHCH2)* + O* → MoO(CH2CHCH2)*", "rev-vdW-DF2": [-0.08, 0.78, 4.7, 6.2, 7.3], "r²SCAN+rVV10": [-0.11, 0.81, 4.4, 6.0, 7.1], "optB88-vdW": [-0.12, 0.72, 5.4, 6.8, 7.8], "RPBE": [-0.2, 0.62, 6.5, 7.7, 8.6], "bonds_at_the_saddle": "Mo–O 2.81 Å", "log10_prefactor": 13.1}]}, {"dose": "N2O", "sum": "24 N2O(g) + 6 C2* → 12 CO2(g) + 24 N2(g)", "steps": [{"step": "N2O(g) → N2* + O*", "times": "24", "note": "No minimum was found for N2O*, whose pieces stand for it.", "rev-vdW-DF2": [-6.13, 0.0, 5.1, 5.0, 5.0], "r²SCAN+rVV10": [-6.61, 0.0, 5.1, 5.0, 5.0], "optB88-vdW": [-6.16, 0.0, 5.1, 5.0, 5.0], "RPBE": [-4.94, 0.0, 5.1, 5.0, 5.0]}, {"step": "C2* + O* → CCO*", "times": "6", "rev-vdW-DF2": [2.17, 2.7, -15.2, -10.2, -6.7], "r²SCAN+rVV10": [2.36, 2.87, -17.0, -11.7, -8.0], "optB88-vdW": [2.22, 2.74, -15.7, -10.6, -7.0], "RPBE": [1.98, 2.7, -15.2, -10.2, -6.7], "bonds_at_the_saddle": "C–O 1.58 Å", "log10_prefactor": 13.5}, {"step": "CCO* → CO* + C*", "times": "6", "rev-vdW-DF2": [-0.3, 0.84, 4.9, 6.4, 7.5], "r²SCAN+rVV10": [-0.37, 0.89, 4.4, 6.1, 7.2], "optB88-vdW": [-0.3, 0.79, 5.4, 6.9, 7.9], "RPBE": [-0.23, 0.64, 7.0, 8.2, 9.1], "bonds_at_the_saddle": "C–C 1.78 Å", "log10_prefactor": 13.9}, {"step": "N2* → N2(g)", "times": "24", "rev-vdW-DF2": [1.61, 1.61, -0.6, 2.4, 4.4], "r²SCAN+rVV10": [1.8, 1.8, -2.6, 0.7, 3.0], "optB88-vdW": [1.5, 1.5, 0.6, 3.3, 5.2], "RPBE": [0.78, 0.78, 8.3, 9.7, 10.6], "log10_prefactor": 16.5}, {"step": "C* + O* → CO*", "times": "6", "rev-vdW-DF2": [1.73, 2.56, -13.8, -9.0, -5.7], "r²SCAN+rVV10": [1.88, 2.79, -16.1, -11.0, -7.4], "optB88-vdW": [1.71, 2.54, -13.5, -8.8, -5.5], "RPBE": [1.4, 2.42, -12.3, -7.8, -4.7], "bonds_at_the_saddle": "C–O 1.88 Å", "log10_prefactor": 13.5}, {"step": "CO* + O* → CO2*", "times": "12", "rev-vdW-DF2": [1.47, 1.74, -5.9, -2.7, -0.4], "r²SCAN+rVV10": [1.56, 1.86, -7.2, -3.8, -1.3], "optB88-vdW": [1.51, 1.76, -6.1, -2.8, -0.5], "RPBE": [1.58, 1.77, -6.2, -2.9, -0.6], "bonds_at_the_saddle": "C–O 1.66 Å", "log10_prefactor": 12.6}, {"step": "CO2* → CO2(g)", "times": "12", "rev-vdW-DF2": [1.55, 1.55, 0.1, 3.0, 5.0], "r²SCAN+rVV10": [1.77, 1.77, -2.2, 1.0, 3.3], "optB88-vdW": [1.54, 1.54, 0.2, 3.1, 5.1], "RPBE": [0.58, 0.58, 10.5, 11.6, 12.3], "log10_prefactor": 16.7}]}]}, "competing_reactions": {"fastest_steps_of_each_reactant_and_ligand": {"Mo(CH2CHCH2)4*": [{"step": "Mo(CH2CHCH2)4* → Mo(CH2CHCH2)3(CH2CHCH)* + H*", "values": "as above"}, {"step": "Mo(CH2CHCH2)4* → Mo(CH2CHCH2)3* + CH2CHCH2*", "rev-vdW-DF2": [-4.38, 0.66, 5.3, 6.6, 7.6], "r²SCAN+rVV10": [-4.62, 0.64, 5.5, 6.8, 7.8], "optB88-vdW": [-4.08, 0.55, 6.5, 7.6, 8.4], "RPBE": [-3.48, 0.44, 7.7, 8.6, 9.3], "bonds_at_the_saddle": "Mo–C 2.67 Å", "log10_prefactor": 12.5}, {"step": "Mo(CH2CHCH2)4* + O* → Mo(CH2CHCH2)3(CH2CHCH)* + OH*", "rev-vdW-DF2": [-3.3, 1.22, -0.8, 1.5, 3.0], "r²SCAN+rVV10": [-3.5, 1.38, -2.5, 0.0, 1.8], "optB88-vdW": [-2.99, 1.28, -1.4, 0.9, 2.6], "RPBE": [-2.06, 1.51, -3.8, -1.1, 0.9], "bonds_at_the_saddle": "C–H 1.53 Å, H–O 1.24 Å", "log10_prefactor": 12.2}, {"step": "Mo(CH2CHCH2)4* → Mo(CH2CHCH2)4(g)", "rev-vdW-DF2": [2.42, 2.42, -12.2, -7.2, -3.6], "r²SCAN+rVV10": [2.95, 2.95, -17.9, -11.8, -7.6], "optB88-vdW": [2.16, 2.16, -9.5, -4.9, -1.7], "RPBE": [0.26, 0.26, 10.7, 11.8, 12.5], "log10_prefactor": 14.1}], "CH2CHCH2*": [{"step": "CH2CHCH2* → CH2CHCH* + H*", "values": "as above"}, {"step": "CH2CHCH2* + O* → CH2CHCH* + OH*", "rev-vdW-DF2": [0.74, 1.36, -0.3, 2.0, 3.7], "r²SCAN+rVV10": [0.76, 1.41, -0.9, 1.5, 3.3], "optB88-vdW": [0.75, 1.43, -1.1, 1.4, 3.2], "RPBE": [0.76, 1.41, -0.9, 1.6, 3.3], "bonds_at_the_saddle": "C–H 1.55 Å, H–O 1.22 Å", "log10_prefactor": 14.0}]}, "the_precursor_alone": {"about": "One dose and purge of the precursor on the clean face at 400 °C, in rev-vdW-DF2's simulation.", "gases_given_off_less_taken_up_per_nm2": {"H2(g)": 12, "Mo(CH2CHCH2)4(g)": -1.2}, "left_on_each_nm2": {"C2*": 6.6, "C*": 0.89}, "one_of_its_routes": "Mo(CH2CHCH2)4(g) → Mo(s) + 10 H2(g) + 6 C2*", "steps": [{"step": "Mo(CH2CHCH2)4(g) → Mo(CH2CHCH2)4*", "values": "as above"}, {"step": "Mo(CH2CHCH2)4* → Mo(CH2CHCH2)3(CH2CHCH)* + H*", "values": "as above"}, {"step": "Mo(CH2CHCH2)3(CH2CHCH)* → Mo(CH2CHCH2)3* + CH2CHCH*", "values": "as above"}, {"step": "Mo(CH2CHCH2)3* → Mo(CH2CHCH2)2* + CH2CHCH2*", "values": "as above"}, {"step": "Mo(CH2CHCH2)2* → Mo(CH2CHCH2)(CH2CHCH)* + H*", "values": "as above"}, {"step": "Mo(CH2CHCH2)(CH2CHCH)* → Mo(CH2CHCH2)* + CH2CHCH*", "values": "as above"}, {"step": "Mo(CH2CHCH2)* → Mo* + CH2CHCH2*", "rev-vdW-DF2": [-0.13, 0.54, 6.8, 7.8, 8.5], "r²SCAN+rVV10": [-0.14, 0.53, 6.8, 7.8, 8.5], "optB88-vdW": [-0.15, 0.51, 7.0, 8.0, 8.6], "RPBE": [-0.2, 0.51, 7.0, 8.0, 8.6], "bonds_at_the_saddle": "Mo–C 3.01 Å", "log10_prefactor": 12.5}, {"step": "CH2CHCH2* → CH2CHCH* + H*", "times": "2", "values": "as above"}, {"step": "CH2CHCH* → CHCHCH* + H*", "times": "4", "values": "as above"}, {"step": "CHCHCH* → C2H2* + CH*", "times": "4", "values": "as above"}, {"step": "C2H2* → CHC* + H*", "times": "4", "values": "as above"}, {"step": "CHC* → C2* + H*", "times": "4", "values": "as above"}, {"step": "CH* → C* + H*", "times": "4", "values": "as above"}, {"step": "2 C* → C2*", "times": "2", "values": "as above"}, {"step": "2 H* → H2*, with no saddle by assumption", "times": "10", "values": "as above"}, {"step": "H2* → H2(g)", "times": "10", "values": "as above"}, {"step": "Mo* → Mo(s)", "reaction_energy_eV": {"rev-vdW-DF2": -1.12, "r²SCAN+rVV10": -1.18, "optB88-vdW": -1.03, "RPBE": -0.99}}]}, "by_thermodynamics": {"about": "Each reactant's most favourable overall reaction by itself or with the film, whatever its rate, among the calculated solids and this network's gases, by rev-vdW-DF2's free energy at 300 °C.", "Mo(CH2CHCH2)4": {"reaction": "23 Mo(s) + Mo(CH2CHCH2)4(g) → 12 Mo2C(s) + 10 H2(g)", "electronic energy, and free energy at 200, 300 and 400 °C with each gas at 1 bar, in eV": {"rev-vdW-DF2": [-7.78, -15.34, -16.41, -17.52], "r²SCAN+rVV10": [-6.24, -13.8, -14.87, -15.99], "optB88-vdW": [-7.06, -14.62, -15.69, -16.8], "RPBE": [-4.87, -12.42, -13.49, -14.61]}, "agreement": "The functionals agree on the sign at 300 °C, where they differ by up to 2.92 eV, or 19% of its mean size."}, "N2O": {"reaction": "9/2 Mo(s) + N2O(g) → 2 Mo2N(s) + 1/2 MoO2(s)", "electronic energy, and free energy at 200, 300 and 400 °C with each gas at 1 bar, in eV": {"rev-vdW-DF2": [-5.69, -4.91, -4.74, -4.58], "r²SCAN+rVV10": [-5.88, -5.11, -4.93, -4.77], "optB88-vdW": [-5.9, -5.13, -4.95, -4.79], "RPBE": [-3.87, -3.09, -2.92, -2.76]}, "agreement": "The functionals agree on the sign at 300 °C, where they differ by up to 2.03 eV, or 46% of its mean size."}}, "decomposition_in_the_gas": {"method": "Single points in Gaussian bases in our DFT code, on PBE0-D3(BJ) structures, for the single steps that a search with the learned potential OrbMol-v2 found likeliest. Saddles have transition-state theory's rates, and bonds that break without one a ceiling, from rejoining at every collision. The rates are for 10 Pa of the vapour in 100 Pa of N2, and are forward ones alone, so less is lost where the products rejoin. Surfaces, chains and routes of several steps aren't counted, and can be far faster. Against 5 measured rates of silanes' and aluminium alkyls' eliminations at high pressure, the rates were off by a mean factor of 18.1 in ωB97M-V, 19.8 in PBE0-D3(BJ) and 86.0 in r²SCAN-D4. As free-energy barriers, in ωB97M-V, 8 differences between them of over 0.2 eV (0.68 on average) were 29% off, and 100% had the right sign. So ωB97M-V missed our pass mark (tenfold, with differences under 50% off and 85% right in sign). No transition metal's rate was checked, nor the slowing at low pressure. These rates aren't in the simulation.", "Mo(CH2CHCH2)4": {"fastest_at_400_°C": "Mo(CH2CHCH2)4 → Mo(CH2CHCH2)3 + CH2CHCH2", "doubts": ["Some of these results are doubtful; see the notes after them."], "log10 of a ceiling on the calculated channels' forward rate per second at 200, 300 and 400 °C": {"ωB97M-V": [0.5, 4.2, 6.1], "PBE0-D3(BJ)": [1.8, 5.1, 6.3], "r²SCAN-D4": [3.1, 5.7, 6.5], "ωB97M(2)": [-4.4, 0.2, 3.4], "CCSD(T)": [-3.0, 1.3, 4.3]}, "notes_on_the_results": {"doubts": ["ωB97M-V's energy of Mo(CH2CHCH2)4 → Mo(CH2CHCH2)3 + CH2CHCH2 is 32 kJ/mol below CCSD(T)'s 255 (both electronic), so the main value is unsure.", "The energy of Mo(CH2CHCH2)4 → Mo(CH2CHCH2)3 + CH2CHCH2 by ωB97M(2) lies 44 kJ/mol outside the other functionals' 199 to 223 (all electronic). Either side may be wrong."]}}, "N2O": {"fastest_at_400_°C": "N2O → N2 + O", "doubts": ["Some of these results are doubtful; see the notes after them."], "log10 of a ceiling on the calculated channels' forward rate per second at 200, 300 and 400 °C": {"ωB97M-V": [-8.2, -5.2, -3.2], "PBE0-D3(BJ)": [-12.3, -8.5, -5.9], "r²SCAN-D4": [-14.2, -10.2, -7.3], "ωB97M(2)": [-8.5, -5.5, -3.4], "CCSD(T)": [-7.4, -4.6, -2.6]}, "notes_on_the_results": {"doubts": ["The fastest channel, N2O → N2 + O, needs a change of spin, so its real rate may be lower by many powers of ten."]}}}}, "simulated_growth": {"about": "Simulated every 25 °C. Growth is the metal's atoms a nm² in the last cycle, and counts from 0.15. It's unlimited, as in chemical vapour deposition, if it's over 30 or if a dose of the precursor by itself still deposits over a quarter as much after 200 to 1,900 s of it, on the shared steps, which lack any traps or routes that this cycle's add. That deposit may then still be changing, by tenfold or more. What one reactant deposits otherwise is named at about that share, and etching is a net loss of the metal. Such rates assume an endless supply of gas. Self-limited growth needn't be saturated, since the cycle may clear the residues that stop a reactant by itself. A window is where growth is self-limited, the metal's share of the deposit is within 9 at.% of the film's, the precursor doesn't go on depositing with its residues, and no foreign solid is named. One is named only if it's favoured at the end of every dose (in unlimited growth, of the precursor's), among the elements and the incomplete set of compounds, nearly all binary, that were calculated. The face also has to hold over one atom a nm² of each of its foreign elements, even if only in whole ligands, so a solid may be favoured within a window too. Of several, the one that gains most for each of its atoms is named, though another may be more stable. Where the cycles swing, and no solid passes that test in all of them, one that passes it in over half of them is named. All four functionals put every checked deposition from a halide, a carbonyl or RuO4 too far uphill, by about half of its enthalpy's mean size, so a lack of growth, or etching, may be false even where they agree.", "doubt": "As the precursor lands, a ligand already lets go of much of its hold on the metal, so its binding includes that, and its first barriers aren't those of the whole molecule. Whether a search finds such a form is partly chance, and can make similar precursors' binding differ by over 2 eV. The precursor's carbon has no sink in the model's main runs, so any that stays shuts the face, and limits the growth by assumption. A lack of deposition by the precursor alone, or a window's upper end, is therefore no sign that it's stable. In the other limit, if its carbon can also become graphite with no barrier, which may be too easy, the precursor alone first goes on depositing at 225 °C in rev-vdW-DF2. Only bare C atoms and chains become graphite, so any other fragments can jam the face, and delay that by over 100 K. Near or below the simulated amounts of O*, DFT's layers rebuild the face or react, so their saturation is unsure, and a real face may go on reacting. Whether rev-vdW-DF2 has a window rests on which adsorbates are assumed to crowd each other.", "rev-vdW-DF2": {"outcomes": {"50 to 375 °C": "no growth of Mo, with solid MoO2 favoured", "400 to 650 °C": "self-limited growth"}, "°C": [100, 150, 200, 250, 300, 350, 400], "Mo in a cycle": [0, 0, 0, 0, 0, 0, 1.2], "Mo from the precursor alone, with no sink for its carbon": [0, 0, 0, 0, 0, 0, 0], "Mo from the precursor alone, if its residues can form solids, and its carbon graphite, with no barrier": [0, 0, 0.084, 1.9, 22, 280, 2600], "earlier_cycles_that_did_grow_where_the_last_doesn't,_if_ten_or_more": {"275 °C": 11, "300 °C": 12, "325 °C": 12, "350 °C": 14, "375 °C": 20}, "C left in broken ligands by its first dose": [3.5, 3.6, 4.3, 13, 14, 14, 14], "at_375_°C_where_the_cycles_give_no_growth": {"left_on_each_nm2": {"O*": 16, "MoO(CH2CHCH2)*": 2.9}}}, "r²SCAN+rVV10": {"outcomes": {"50 to 425 °C": "no growth of Mo, with solid MoO2 favoured", "450 to 650 °C": "self-limited growth"}, "°C": [100, 150, 200, 250, 300, 350, 400], "Mo in a cycle": [0, 0, 0, 0, 0, 0, 0], "Mo from the precursor alone, with no sink for its carbon": [0, 0, 0.027, 0, 0, 0, 0], "Mo from the precursor alone, if its residues can form solids, and its carbon graphite, with no barrier": [0, 0, 0.06, 0.4, 4.0, 46, 490], "earlier_cycles_that_did_grow_where_the_last_doesn't,_if_ten_or_more": {"300 °C": 11, "325 °C": 12, "350 °C": 13, "375 °C": 14, "400 °C": 15}, "where_the_layer_swings_from_cycle_to_cycle_so_that_the_last_ones'_mean_is_given": "125 °C", "C left in broken ligands by its first dose": [3.8, 4.1, 4.9, 7.4, 14, 14, 14], "at_400_°C_where_the_cycles_give_no_growth": {"left_on_each_nm2": {"O*": 15, "MoO(CH2CHCH2)*": 2.9}}}, "optB88-vdW": {"outcomes": {"50 to 375 °C": "no growth of Mo, with solid MoO2 favoured", "400 to 650 °C": "self-limited growth"}, "°C": [100, 150, 200, 250, 300, 350, 400], "Mo in a cycle": [0, 0, 0, 0, 0, 0, 0.88], "Mo from the precursor alone, with no sink for its carbon": [0.0094, 0, 0, 0, 0, 0, 0], "Mo from the precursor alone, if its residues can form solids, and its carbon graphite, with no barrier": [0.022, 0.072, 1.7, 22, 380, 4200, 31000], "earlier_cycles_that_did_grow_where_the_last_doesn't,_if_ten_or_more": {"375 °C": 10}, "C left in broken ligands by its first dose": [4.6, 5.9, 12, 13, 14, 14, 14], "at_375_°C_where_the_cycles_give_no_growth": {"left_on_each_nm2": {"O*": 16, "MoO(CH2CHCH2)*": 2.9}}}, "RPBE": {"outcomes": {"50 to 325 °C": "no growth of Mo, with solid Mo4O11 favoured", "350 to 650 °C": "self-limited growth"}, "°C": [100, 150, 200, 250, 300, 350, 400], "Mo in a cycle": [0, 0, 0, 0, 0, 0.52, 0.92], "Mo from the precursor alone, with no sink for its carbon": [0, 0, 0, 0, 0, 0, 0], "Mo from the precursor alone, if its residues can form solids, and its carbon graphite, with no barrier": [0.081, 0.13, 0.21, 0.32, 0.45, 0.63, 0.85], "still_changing_in_the_last_cycle": "350 °C", "earlier_cycles_that_did_grow_where_the_last_doesn't,_if_ten_or_more": {"300 °C": 26, "325 °C": 55}, "C left in broken ligands by its first dose": [7.8, 7.1, 7.8, 9.0, 11, 11, 11], "at_325_°C_where_the_cycles_give_no_growth": {"left_on_each_nm2": {"O*": 14, "MoO(CH2CHCH2)*": 2.9}}}, "rev-vdW-DF2, if every adsorbate crowds every other": {"50 °C": "no growth of Mo", "75 to 200 °C": "no growth of Mo, with solid C favoured", "225 to 650 °C": "no growth of Mo, with solid MoO2 favoured"}}, "one_simulated_cycle": {"about": "Cycle 100 of rev-vdW-DF2's simulation at 400 °C, on each nm². Only the largest amounts are given.", "doses": [{"dose": "Mo(CH2CHCH2)4", "gases_given_off_less_taken_up": {"H2(g)": 12, "Mo(CH2CHCH2)4(g)": -1.2, "CO2(g)": 0.46, "CO(g)": 0.21}, "left_after_its_purge": {"O*": 14, "C2*": 6.0, "C*": 1.4, "MoO(CH2CHCH2)*": 0.069}}, {"dose": "N2O", "gases_given_off_less_taken_up": {"N2(g)": 15000000, "N2O(g)": -15000000, "O2(g)": 7600000, "CO2(g)": 13}, "left_after_its_purge": {"O*": 15, "MoO(CH2CHCH2)*": 0.069}}]}, "simulated_window_up_to_400_°C": {"rev-vdW-DF2": "400 °C", "r²SCAN+rVV10": "none", "optB88-vdW": "400 °C", "RPBE": "350 to 400 °C", "agreement": "The functionals disagree on whether there is one.", "rev-vdW-DF2, if every adsorbate crowds every other": "none", "rev-vdW-DF2, if the steps whose tops weren't found have no barrier": "400 °C", "what the precursor's own deposition leaves of each window if its carbon can also become graphite with no barrier": {"rev-vdW-DF2": "none", "optB88-vdW": "none", "RPBE": "none"}, "caveat": "Within rev-vdW-DF2's window, a long dose of the precursor by itself favours solid C. It might go on decomposing on that solid, which the model can't show, so a real window may end far lower.", "solids_within_a_cycle": "At 400 °C rev-vdW-DF2 favours solid C after Mo(CH2CHCH2)4, by 0.46 eV an atom; and MoO2 after N2O, by 1.63 eV an atom. The model keeps such atoms on top, for another dose to remove, so a real film may be less pure, or that solid."}}